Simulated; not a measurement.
{"series": "Core levels of the products of the adsorption of HCl on Ru(0001)", "what_changes": "how the surface is ended", "about": "These values are gathered from the members' own records, and the series may have further members that aren't given here. A pair of members is compared in the methods that have both. The methods disagree on it if two put it in opposite orders, each by more than any stated margin, and it's otherwise too close to tell if one is within that margin. Signs are counted likewise. A percentage is null where the mean size is within the margin. Agreement between methods doesn't show that they're right.", "quantities": [{"quantity": "Cl 2p3/2 binding energy from the Fermi level, in eV", "methods_and_checks": ["Plane-wave PAW DFT in VASP 6.6.1, as the difference of total energies with and without a core hole, corrected on a surface for the hole's periodic images. Each functional takes the same structure, which r²SCAN+rVV10 in our DFT code relaxed, mostly from a learned potential's proposal. Each element's binding energies are tied to one measured line, so the functionals' agreement on their size shows little, and it's their changes between members that test them. The runs have a frozen core, and on our test molecules r²SCAN's 2p shifts of Al, Si, P and S were on average 6 to 7% larger than all-electron PySCF's, by up to 0.6 eV, and some metals' were off by as large a share or more. A small shift whose initial- and final-state parts nearly cancel can be off by a larger one. A member with unlike atoms of an element gives the sort that its note names. Unless the quantity names an element, that atom can be of another element from one member to the next, as the one that binds comes first. Outside metals each face has its own zero, its vacuum level, so a change of binding energy between faces includes that of their potentials, and spectra wouldn't show it as it stands. Members can differ in their site and coverage, and their own records have the known errors."], "members": [{"member": "bare Ru(0001)", "note": "2p3/2 of Cl, bonded to 3 Ru of the surface", "r²SCAN": 198.86, "RPBE": 198.94, "PBEsol": 198.98}, {"member": "Ru(0001), with a quarter layer of O in hcp hollows (2×2)", "note": "2p3/2 of Cl, bonded to 3 Ru of the surface", "r²SCAN": 198.5, "RPBE": 198.6, "PBEsol": 198.66}], "agreement": {"margin": 0.1, "all methods": {"on_each_member's_sign": {"agree": 2, "disagree": 0}, "on_each_pair's_order": {"agree": 1, "disagree": 0}}, "RPBE against r²SCAN": {"on_each_member's_sign": {"agree": 2, "disagree": 0}, "on_each_pair's_order": {"agree": 1, "disagree": 0}, "mean_difference": 0.09, "mean_absolute_difference_as_percent_of_the_mean_size": 0.0, "mean_absolute_difference_in_changes_between_members_as_percent_of_their_mean_size": 5.6}, "PBEsol against r²SCAN": {"on_each_member's_sign": {"agree": 2, "disagree": 0}, "on_each_pair's_order": {"agree": 1, "disagree": 0}, "mean_difference": 0.14, "mean_absolute_difference_as_percent_of_the_mean_size": 0.1, "mean_absolute_difference_in_changes_between_members_as_percent_of_their_mean_size": 11.1}}}, {"quantity": "shift from free HCl's Cl bonded to H, in eV", "methods_and_checks": ["Plane-wave PAW DFT in VASP 6.6.1, as the difference of total energies with and without a core hole, corrected on a surface for the hole's periodic images. Each functional takes the same structure, which r²SCAN+rVV10 in our DFT code relaxed, mostly from a learned potential's proposal. Each element's binding energies are tied to one measured line, so the functionals' agreement on their size shows little, and it's their changes between members that test them. The runs have a frozen core, and on our test molecules r²SCAN's 2p shifts of Al, Si, P and S were on average 6 to 7% larger than all-electron PySCF's, by up to 0.6 eV, and some metals' were off by as large a share or more. A small shift whose initial- and final-state parts nearly cancel can be off by a larger one. A member with unlike atoms of an element gives the sort that its note names. Unless the quantity names an element, that atom can be of another element from one member to the next, as the one that binds comes first. Outside metals each face has its own zero, its vacuum level, so a change of binding energy between faces includes that of their potentials, and spectra wouldn't show it as it stands. Members can differ in their site and coverage, and their own records have the known errors."], "members": [{"member": "bare Ru(0001)", "note": "2p3/2 of Cl, bonded to 3 Ru of the surface; counted from free HCl's Cl bonded to H", "r²SCAN": -3.48, "RPBE": -3.59, "PBEsol": -3.24}, {"member": "Ru(0001), with a quarter layer of O in hcp hollows (2×2)", "note": "2p3/2 of Cl, bonded to 3 Ru of the surface; counted from free HCl's Cl bonded to H", "r²SCAN": -3.68, "RPBE": -3.77, "PBEsol": -3.43}], "agreement": {"margin": 0.1, "all methods": {"on_each_member's_sign": {"agree": 2, "disagree": 0}, "on_each_pair's_order": {"agree": 1, "disagree": 0}}, "RPBE against r²SCAN": {"on_each_member's_sign": {"agree": 2, "disagree": 0}, "on_each_pair's_order": {"agree": 1, "disagree": 0}, "mean_difference": -0.1, "mean_absolute_difference_as_percent_of_the_mean_size": 2.8, "mean_absolute_difference_in_changes_between_members_as_percent_of_their_mean_size": 10.0}, "PBEsol against r²SCAN": {"on_each_member's_sign": {"agree": 2, "disagree": 0}, "on_each_pair's_order": {"agree": 1, "disagree": 0}, "mean_difference": 0.245, "mean_absolute_difference_as_percent_of_the_mean_size": 6.8, "mean_absolute_difference_in_changes_between_members_as_percent_of_their_mean_size": 5.0}}}, {"quantity": "shift from the substrate's own line, of a surface atom that the species has changed, in eV", "methods_and_checks": ["Plane-wave PAW DFT in VASP 6.6.1, as the difference of total energies with and without a core hole, corrected on a surface for the hole's periodic images. Each functional takes the same structure, which r²SCAN+rVV10 in our DFT code relaxed, mostly from a learned potential's proposal. Each element's binding energies are tied to one measured line, so the functionals' agreement on their size shows little, and it's their changes between members that test them. The runs have a frozen core, and on our test molecules r²SCAN's 2p shifts of Al, Si, P and S were on average 6 to 7% larger than all-electron PySCF's, by up to 0.6 eV, and some metals' were off by as large a share or more. A small shift whose initial- and final-state parts nearly cancel can be off by a larger one. A member with unlike atoms of an element gives the sort that its note names. Unless the quantity names an element, that atom can be of another element from one member to the next, as the one that binds comes first. Outside metals each face has its own zero, its vacuum level, so a change of binding energy between faces includes that of their potentials, and spectra wouldn't show it as it stands. Members can differ in their site and coverage, and their own records have the known errors."], "members": [{"member": "bare Ru(0001)", "note": "3d5/2 of surface Ru bonded to 9 Ru, and to Cl of the species", "r²SCAN": -0.26, "RPBE": -0.25, "PBEsol": -0.22}, {"member": "Ru(0001), with a quarter layer of O in hcp hollows (2×2)", "note": "3d5/2 of surface Ru bonded to 9 Ru, and to Cl of the species", "r²SCAN": -0.4, "RPBE": -0.37, "PBEsol": -0.34}], "agreement": {"margin": 0.1, "all methods": {"on_each_member's_sign": {"agree": 2, "disagree": 0}, "on_each_pair's_order": {"agree": 1, "disagree": 0}}, "RPBE against r²SCAN": {"on_each_member's_sign": {"agree": 2, "disagree": 0}, "on_each_pair's_order": {"agree": 1, "disagree": 0}, "mean_difference": 0.02, "mean_absolute_difference_as_percent_of_the_mean_size": 6.1, "mean_absolute_difference_in_changes_between_members_as_percent_of_their_mean_size": 14.3}, "PBEsol against r²SCAN": {"on_each_member's_sign": {"agree": 2, "disagree": 0}, "on_each_pair's_order": {"agree": 1, "disagree": 0}, "mean_difference": 0.05, "mean_absolute_difference_as_percent_of_the_mean_size": 15.2, "mean_absolute_difference_in_changes_between_members_as_percent_of_their_mean_size": 14.3}}}]}